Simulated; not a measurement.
{"formula": "Sc4PtAg2In", "space_group": "R-3m", "property": "orbital make-up of the electronic states", "method": {"name": "r²SCAN, with Löwdin's projections of the states", "program": "our DFT code", "known_error": "In our tests on 61 crystals, our DFT code and VASP agreed within 0.05 eV on a centre and 1 point on a share nine times in ten, but another choice of orbitals often changes a share by 10 to 60% of itself, and typically moves a centre by 0.1 eV, or by 0.3 for an early metal's d and 0.7 for a metal's p."}, "notes": ["Our DFT code projects the states on free atoms' orbitals, made orthogonal by Löwdin's method, and our own script averages over energy, so counts and shares are approximate.", "A shell's centre is the mean energy of the middle 80% of its filled states, over all its element's atoms, and its marks are the means around their 10% and 90% points. Its count includes its share of the bonds, so a formally empty shell has one too.", "Energies are from the Fermi level, and states are counted down to −12 eV, or −17 for Sc 3d, In 5s and In 5p. A shell may have gaps between its marks, so its centre is a mean and needn't be a level. Weight in a distant band can pull a mark far out, and the centre too.", "Densities of states are of both spins, and are converged to about 5%, except beside narrow peaks and in dips. Those at the Fermi level are averaged over about 0.1 eV, so beside a steep edge they take in its tail.", "The rest of the states lies in shells that aren't named, such as most elements' outer s, or in no orbital, as between the atoms. Most metals' empty p shells aren't projected on, so their neighbours' counts and shares take in part of that weight.", "The d shell of Sc is wide enough to take in part of the neighbours' states, so its weight in the filled states and at the Fermi level can be too high.", "These states are calculated without spin–orbit coupling, which would split In 5p and Pt 5d."], "structure": {"cell": {"a": 4.838, "c": 23.56}, "sites": [["Sc", "6c", 0, 0, 0.1155], ["Sc", "6c", 0, 0, 0.3681], ["Pt", "3a", 0, 0, 0], ["Ag", "6c", 0, 0, 0.2416], ["In", "3b", 0, 0, 0.5]], "relaxed_in": "r²SCAN", "starting_structure": "a calculated one from the Alexandria database"}, "values": {"filled_shells": {"Sc 3d": {"electrons_per_atom": 1.8, "centre_eV": -2.04, "lower_mark_eV": -5.1, "upper_mark_eV": -0.2}, "Pt 5d": {"electrons_per_atom": 9.0, "centre_eV": -3.81, "lower_mark_eV": -4.6, "upper_mark_eV": -3.0}, "Ag 4d": {"electrons_per_atom": 9.7, "centre_eV": -5.42, "lower_mark_eV": -5.7, "upper_mark_eV": -4.6}, "In 5s": {"electrons_per_atom": 1.3, "centre_eV": -6.05, "lower_mark_eV": -7.5, "upper_mark_eV": -2.8}, "In 5p": {"electrons_per_atom": 3.0, "centre_eV": -2.31, "lower_mark_eV": -5.2, "upper_mark_eV": -0.7}}, "states_at_the_fermi_level_per_eV_per_atom": 0.73, "mean_states_per_eV_per_atom_in_ranges_from_the_fermi_level": {"−1.5 to 0 eV": 0.59, "−0.3 to 0 eV": 0.64, "0 to 0.3 eV": 0.78, "0 to 1.5 eV": 1.09}, "shares_at_the_fermi_level_percent": {"Sc 3d": 65, "In 5p": 7, "Ag 4d": 3, "Pt 5d": 2, "the rest": 22}, "states_at_the_fermi_level_per_eV_per_atom_of_its_element": {"Sc 3d": 0.95, "Pt 5d": 0.14, "Ag 4d": 0.084, "In 5s": 0.014, "In 5p": 0.4}}, "ground_state": {"method": "r²SCAN", "program": "our DFT code", "energy_above_hull_meV_per_atom": 8, "magnetic_order": "none"}, "notes_on_the_results": {"notes": ["Within 1.5 eV of the Fermi level the density of states, per eV and atom and averaged over about 0.1 eV, is highest (1.89) at +1.30 eV. Within 1.5 eV of the Fermi level it is lowest (0.40) at −0.70 eV."]}, "run_times": {"this_property": ["Our DFT code, r²SCAN single point with density of states (8 atoms, 9×9×9 k-mesh, 16×16×16 k-mesh for the density of states): 27 s on 16 vCPUs (AMD EPYC)."]}}